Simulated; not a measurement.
{"formula": "RaMnH9", "space_group": "P6_3/mmc", "property": "spin–orbit splittings at the band edges", "method": {"name": "r²SCAN with spin–orbit coupling", "program": "dft", "known_error": "In our tests on 11 semiconductors with no atom heavier than tellurium, r²SCAN's split-off energies were typically 5% under the measured ones (in Carrier and Wei, arXiv:cond-mat/0403409), while its gaps are usually too narrow, and its spin splittings have had only one test against measurement (Sakano et al., arXiv:1205.3005)."}, "notes": ["The bands, and so the gap, were made self-consistent with spin–orbit coupling, with no atom moved.", "The crystal has an inversion, which with time reversal keeps every level twofold, so no band's spins are split.", "Coordinates of k are in the reciprocal axes of the conventional cell.", "The remaining notes are on the crystal's structure and ground state.", "Nearly all the compounds of Ra from which the hull is built are copies of like elements' compounds, so a missing competing phase is likelier than usual.", "The gap in r²SCAN is typically 20 to 30% too narrow, by our tests."], "structure": {"cell": {"a": 5.143, "c": 9.605}, "sites": [["Ra", "2a", 0, 0, 0], ["Mn", "2c", "1/3", "2/3", 0.25], ["H", "6h", 0.1644, 0.3288, 0.25], ["H", "12k", 0.4585, 0.917, 0.1394]], "relaxed_in": "r²SCAN", "starting_structure": "a guess, made by putting other elements into another crystal's structure, with its cell estimated from like compounds, by learned potentials and a fit to DFT's volumes"}, "values": {"r²SCAN_gap_without_the_coupling_eV": 3.62, "r²SCAN_gap_with_the_coupling_eV": 3.62, "valence_top_at": "near k = (0.42, 0, 0)", "conduction_bottom_at": "Γ", "valence_spin_splitting_meV": 0, "valence_spin_splitting_coefficient_α_eV_Å": 0, "conduction_spin_splitting_meV": 0, "conduction_spin_splitting_coefficient_α_eV_Å": 0}, "ground_state": {"method": "r²SCAN", "program": "dft", "energy_above_hull_meV_per_atom": 0, "magnetic_order": "none"}, "notes_on_the_results": {"notes": ["Without the coupling, neither edge is a threefold level that lies clear of the other bands, so no split-off energy is given."]}, "run_times": {"this_property": ["r²SCAN+SOC single point with band energies (22 atoms, 75 k-points, with a search for the band edges over many further k-points): 1.9 min on 16 vCPUs (Intel Xeon)."]}}